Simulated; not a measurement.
{"material": "ZnO with Co on 8.33% of the cation sites, stress-free", "series": ["ZnO with 4 X on cation sites, in a cell of 48 formula units, stress-free: the element X changes", "ZnO with n Co on cation sites, in a cell of 48 formula units, stress-free: the number n changes"], "method": "Plane-wave PAW DFT in our DFT code, with static nuclei, in a neutral periodic cell of 48 formula units, Zn44Co4O48. Structures were searched with the learned potential PET-MAD, which also proposed the steps, and relaxed on r²SCAN+rVV10's forces at the k-point (¼, ¼, ¼). Values in r²SCAN, PBEsol and LDA are each relaxed again in that functional, on its own lattice, and HSE06's are single points on the r²SCAN+rVV10 structures. Energies, gaps and charges are taken on four k-points that include Γ, after a search for lower electronic states, which also tries spin in the main method, and in the others if the gap is narrow. A gap is between the last filled and the first empty level there, a defect's included. The smooth cutoff is centred at 570 eV, or 510 eV in HSE06. The cell's size and c/a are free, and it keeps its hexagonal shape. The cations are in one fixed quasi-random arrangement. The moments of Co start high and parallel, and there is no Hubbard U. The search for lower states seldom changes that order, though opposed moments can lie lower, and by unlike amounts in different structures. Coordinations are Hoppe's effective ones, with their weighted bond lengths. The dopants' and vacancies' sites aren't searched again in the reversed state, so it can differ in energy. Uniform reversal is a climbing elastic band on which the columns of atoms along c are held in step. The atoms are otherwise free. A barrier is its top over the starting state. That top wasn't tested for a second unstable direction, so a lower way may lie beside it. The polarisation is half the charge that a reversal moves along c, by Berry phases. Those phases, and the images' and the reversed state's energies, are at (¼, ¼, ¼). The steepest slope is the field along c at which the band's own path would run downhill throughout. Nothing is relaxed in a field, so it only estimates the intrinsic coercive field. Real films switch by nuclei and moving walls, at lower fields. The free path holds no atoms, and its barrier depends on the cell's size. It was searched with PET-MAD, on which its way between the saddles rests. The other methods have only the saddle that is highest in the main one.", "known_errors": ["The checks against measurements give mean differences, for r²SCAN+rVV10 unless another method is named. Our marks were set beforehand. A value's is in brackets, and changes between compositions or stresses have to be within 50% of their size, with 80% going the right way.", "The polarisation, against the remanent one of AlScN, AlBN, AlYN, AlGdN, GaScN and ZnMgO films: 7% off on 15 values (mark 10%); the changes are 37% off; 6 of 6 go the right way. This met our marks.", "The steepest slope of a uniform reversal's energy against its polarisation, in stress-free cells, against alloy films' coercive fields: 4.0 times as large on 9 values (mark 50%). This missed our marks. In clamped AlScN it's 6 times. Films switch by nuclei and moving walls.", "That slope's relative changes, against those of coercive fields: the changes are 39% off; 12 of 14 go the right way. This met our marks.", "Barriers have no measured values. Other dopants weren't checked, nor the effects of vacancies.", "VASP's r²SCAN+rVV10 differs by 1% on 6 barriers (of 228 meV per formula unit on average).", "In undoped crystals, on 24 barriers (of 409 meV per formula unit on average), the differences from the RPA are 3% for r²SCAN+rVV10, 4% for r²SCAN, 8% for PBEsol, 4% for LDA and 2% for HSE06.", "The free path is searched twice, the second time harder, and the lower sound one is kept. ", "Our DFT code warns that the Berry phases' mesh is coarse, but 2×2×4 k-points changed 7 polarisations by 0.2% at most.", "Another quasi-random arrangement of the dopants changed 12 uniform barriers by 4% on average, and 19 meV per formula unit at most."], "doubts": ["Some of these results are doubtful; see the notes after them."], "starting_state": {"r²SCAN+rVV10": {"a_A": 3.226, "c_A": 5.197, "c_over_a": 1.611, "mean_u": 0.3797, "least_and_most_buckling_of_a_column_A": [0.62, 0.63], "volume_per_cation_site_A3": 23.41, "by_element": {"Zn": {"coordination": 4.0, "bond_A": 1.966, "bader_charge_e": 1.29}, "Co": {"coordination": 4.0, "bond_A": 1.97, "bader_charge_e": 1.28}, "O": {"coordination": 4.0, "bond_A": 1.967, "bader_charge_e": -1.29}}, "moment_muB": 12.0}, "gap_eV": {"r²SCAN+rVV10": 0.03, "HSE06": 1.96}}, "uniform_reversal": {"by the layered hexagonal structure": {"motion": "Each buckled layer flattens, and buckles the other way.", "barrier_meV_per_formula_unit": {"r²SCAN+rVV10": 108.8, "r²SCAN": 119.7, "PBEsol": 121.4, "LDA": 121.0, "HSE06": 133.7}, "no_polarisation": {"r²SCAN+rVV10": "The gap falls under 0.15 eV on this route.", "r²SCAN": "The gap falls under 0.15 eV on this route.", "PBEsol": "The gap falls under 0.15 eV on this route.", "LDA": "The gap falls under 0.15 eV on this route."}, "reversed_state's_energy_meV_per_formula_unit": {"r²SCAN+rVV10": 0.0, "r²SCAN": 0.0, "PBEsol": -0.1, "LDA": -0.2}, "r²SCAN+rVV10": {"images": {"energy_meV_per_formula_unit": [0.0, 7.3, 26.0, 51.3, 80.3, 102.1, 109.2, 100.1, 79.3, 51.4, 26.1, 7.4, 0.0], "largest_force_left_eV_per_A": 0.08}}, "top": {"r²SCAN+rVV10": {"a_A": 3.409, "c_A": 4.45, "c_over_a": 1.305, "mean_u": 0.5078, "least_and_most_buckling_of_a_column_A": [-0.04, -0.03], "volume_per_cation_site_A3": 22.4, "by_element": {"Zn": {"coordination": 4.4, "bond_A": 2.021, "bader_charge_e": 1.31}, "Co": {"coordination": 4.4, "bond_A": 2.022, "bader_charge_e": 1.29}, "O": {"coordination": 4.4, "bond_A": 2.021, "bader_charge_e": -1.31}}, "moment_muB": 12.0}, "gap_eV": {"r²SCAN+rVV10": 0.13, "HSE06": 2.15}}}}, "lowest_free_path_found": {"search": "PET-MAD relaxed 10 paths, towards 1 reversed state. The one that was kept, by its r²SCAN+rVV10 top, began as the route by the layered hexagonal structure, taken by single columns. It has 20 high summits in PET-MAD, of which r²SCAN+rVV10 refined 1.", "barrier_meV_per_formula_unit": {"r²SCAN+rVV10": 66.3, "r²SCAN": 61.2, "PBEsol": 59.1, "LDA": 66.3, "HSE06": 55.0}, "r²SCAN+rVV10": {"barrier_eV_per_cell": 3.18, "barrier_over_the_lowest_uniform_one": 0.61, "columns_at_the_top": {"under a fifth of the way": 17, "on their way": 1, "over four fifths of the way": 6}}, "top": {"r²SCAN+rVV10": {"a_A": 3.254, "c_A": 5.211, "c_over_a": 1.601, "mean_u": 0.4422, "least_and_most_buckling_of_a_column_A": [-0.59, 0.63], "volume_per_cation_site_A3": 23.89, "by_element": {"Zn": {"coordination": 3.9, "bond_A": 1.963, "bader_charge_e": 1.29}, "Co": {"coordination": 4.0, "bond_A": 1.968, "bader_charge_e": 1.28}, "O": {"coordination": 3.9, "bond_A": 1.963, "bader_charge_e": -1.29}}, "moment_muB": 12.0}, "gap_eV": {"r²SCAN+rVV10": 0.06, "HSE06": 1.99}}}, "changes": {"from": "ZnO, stress-free", "the barrier to uniform reversal by the layered hexagonal structure, in meV per formula unit": {"r²SCAN+rVV10": 1.2, "r²SCAN": 0.9, "PBEsol": -0.3, "LDA": -3.4, "HSE06": 2.5, "methods_agree_on_the_sign": "no"}, "the barrier on the lowest free path found, in meV per formula unit": {"r²SCAN+rVV10": -0.6, "r²SCAN": -0.7, "PBEsol": -0.7, "LDA": -0.9, "HSE06": -0.7, "methods_agree_on_the_sign": "too close to tell"}}, "r²SCAN+rVV10_structure_at_the_top_by_the_layered_hexagonal_structure": {"cell_A": [[10.228, 0.0, 0.0], [0.0, 11.81, 0.0], [0.0, 0.0, 8.901]], "fractional_positions": {"Zn": "0.0001 0.9999 0.9680; 0.1670 0.2502 0.9686; 0.0002 0.1668 0.2174; 0.1681 0.4174 0.2183; 0.9997 0.0000 0.4672; 0.1665 0.2500 0.4669; 0.0000 0.1667 0.7179; 0.1657 0.4164 0.7179; 0.0001 0.5000 0.9683; 0.1670 0.7502 0.9685; 0.0004 0.6667 0.2171; 0.1679 0.9174 0.2182; 0.9997 0.5000 0.4672; 0.1664 0.7500 0.4669; 0.9999 0.6668 0.7183; 0.1661 0.9165 0.7174; 0.3335 0.0001 0.9658; 0.4999 0.2510 0.9679; 0.3335 0.1658 0.2180; 0.4986 0.4170 0.2196; 0.5003 0.2495 0.4675; 0.3333 0.1670 0.7178; 0.3342 0.4998 0.9653; 0.5009 0.7494 0.9694; 0.3331 0.6655 0.2180; 0.4987 0.9173 0.2180; 0.4999 0.7501 0.4665; 0.3334 0.6677 0.7181; 0.5005 0.9161 0.7176; 0.6664 0.9998 0.9680; 0.8332 0.2500 0.9677; 0.6664 0.1666 0.2171; 0.8334 0.4165 0.2168; 0.6669 0.9999 0.4672; 0.8333 0.2499 0.4677; 0.6668 0.1664 0.7183; 0.8333 0.4167 0.7187; 0.6656 0.5005 0.9684; 0.8323 0.7493 0.9685; 0.8334 0.9167 0.2170; 0.6674 0.4998 0.4673; 0.8337 0.7500 0.4670; 0.6668 0.6668 0.7166; 0.8333 0.9164 0.7182", "Co": "0.3333 0.0001 0.4738; 0.5005 0.4167 0.7131; 0.3331 0.5002 0.4753; 0.6665 0.6664 0.2227", "O": "0.0002 0.0000 0.2217; 0.1669 0.2502 0.2220; 0.0000 0.1666 0.4716; 0.1666 0.4167 0.4720; 0.9998 0.0000 0.7213; 0.1667 0.2500 0.7213; 0.0001 0.1667 0.9715; 0.1669 0.4168 0.9719; 0.0001 0.4999 0.2218; 0.1669 0.7503 0.2221; 0.0000 0.6666 0.4712; 0.1667 0.9169 0.4716; 0.9998 0.5002 0.7215; 0.1665 0.7500 0.7211; 0.0002 0.6668 0.9719; 0.1669 0.9168 0.9718; 0.3334 0.0003 0.2245; 0.5000 0.2501 0.2218; 0.3333 0.1668 0.4719; 0.5002 0.4166 0.4704; 0.3335 0.9999 0.7228; 0.5001 0.2501 0.7215; 0.3335 0.1666 0.9717; 0.4997 0.4168 0.9704; 0.3336 0.5001 0.2253; 0.5001 0.7499 0.2220; 0.3333 0.6669 0.4716; 0.4999 0.9168 0.4711; 0.3330 0.5003 0.7228; 0.5002 0.7499 0.7217; 0.3334 0.6666 0.9722; 0.4998 0.9164 0.9723; 0.6666 0.9999 0.2217; 0.8332 0.2498 0.2215; 0.6667 0.1665 0.4721; 0.8334 0.4164 0.4717; 0.6667 0.9998 0.7213; 0.8333 0.2501 0.7216; 0.6664 0.1666 0.9711; 0.8332 0.4168 0.9716; 0.6665 0.5000 0.2214; 0.8331 0.7497 0.2213; 0.6666 0.6666 0.4734; 0.8333 0.9164 0.4712; 0.6668 0.5001 0.7222; 0.8333 0.7499 0.7220; 0.6665 0.6665 0.9737; 0.8333 0.9166 0.9717"}}, "notes_on_the_results": {"doubts": ["In r²SCAN+rVV10 the wurtzite phase has almost no gap, for which these k-points are few.", "In r²SCAN+rVV10 the top of the route by the layered hexagonal structure has almost no gap, for which these k-points are few.", "In r²SCAN+rVV10 the free path's top has almost no gap, for which these k-points are few."]}, "run_times": ["one route's r²SCAN+rVV10 relaxations and elastic bands in our DFT code, with starts and steps from PET-MAD (96 atoms): 1,964 s on 8 vCPUs (AMD EPYC 9755).", "a search for paths with PET-MAD, and its r²SCAN+rVV10 saddles in our DFT code, 2 runs (96 atoms): 2,117 to 4,378 s each on 16 vCPUs (AMD EPYC 9755).", "r²SCAN+rVV10 single points in our DFT code, with a search for lower electronic states and Bader charges (96 atoms): 3,246 s on 8 vCPUs (AMD EPYC 9755).", "the phases, bands and saddle relaxed again in r²SCAN, in our DFT code, with steps from PET-MAD (96 atoms): 1,776 s on 8 vCPUs (AMD EPYC 9755).", "r²SCAN single points in our DFT code, with a search for lower electronic states (96 atoms): 2,524 s on 8 vCPUs (AMD EPYC 9755).", "the phases, bands and saddle relaxed again in PBEsol, in our DFT code, with steps from PET-MAD (96 atoms): 1,895 s on 8 vCPUs (AMD EPYC 9755).", "PBEsol single points in our DFT code, with a search for lower electronic states (96 atoms): 1,504 s on 8 vCPUs (AMD EPYC 9755).", "the phases, bands and saddle relaxed again in LDA, in our DFT code, with steps from PET-MAD (96 atoms): 1,377 s on 8 vCPUs (AMD EPYC 9755).", "LDA single points in our DFT code, with a search for lower electronic states (96 atoms): 1,049 s on 8 vCPUs (AMD EPYC 9755).", "HSE06 single points in our DFT code, with a search for lower electronic states (96 atoms): 175 s on one H100.", "r²SCAN+rVV10 single points in our DFT code, with a search for lower electronic states and Berry phases (96 atoms): 2,958 s on 8 vCPUs (AMD EPYC 9755).", "r²SCAN single points in our DFT code, with a search for lower electronic states and Berry phases (96 atoms): 2,625 s on 8 vCPUs (AMD EPYC 9755).", "PBEsol single points in our DFT code, with a search for lower electronic states and Berry phases (96 atoms): 1,079 s on 8 vCPUs (AMD EPYC 9755).", "LDA single points in our DFT code, with a search for lower electronic states and Berry phases (96 atoms): 1,472 s on 8 vCPUs (AMD EPYC 9755)."]}